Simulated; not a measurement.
{"property": "migration barrier of a dopant or an impurity", "host": "ZnS", "host_structure": "zinc-blende", "guest": "Pt", "defect": "interstitial Pt", "charge": 0, "unpaired_electrons": 0, "choice_of_charge": "A rough first look in r²SCAN tried the charges +2, +1 and 0. This one was taken as the lowest of those over part of the gap. It needn't be the stable one at a given Fermi level.", "definition": "The highest point of the lowest path that was found on which the guest can travel without end in at least one direction, counted from the defect's lowest form (a form is a relaxed local minimum), at a fixed charge and spin. As for diffusion in equilibrium, the path needn't pass through that form, though a guest that starts there has to get out of it first. The guest may take a host atom's site while that atom stays beside it (within 3.3 Å for the lowest form, unless the path has a lower one, and about 4.7 Å on the way, or 0.3 Å more in the larger cell). It leaves out the energy to form the defect, and any trapping at others.", "method": "Plane-wave PAW DFT in our DFT code, on the host's r²SCAN lattice, with the supercell fixed and all atoms free. Forms were relaxed from many starts and joined by climbing-image elastic bands, in r²SCAN at 420 eV, in 64 sites with 2×2×2 k-points. The search then went on from its low forms and hops in 216 sites with one mean-value k-point. In all it took 63 relaxations and 45 bands in r²SCAN. r²SCAN's barrier is from single points on the deciding structures, at 520 eV with 2×2×2 k-points. HSE06's adds to each of those the change from r²SCAN to HSE06 in the 64-site cell, where both relaxed the forms and the bands. HSE06 had no search of its own. The barrier has no spin polarisation. Single points at 420 eV, with the searches' k-points, then tested the lowest form and the highest saddle against r²SCAN's triplet and, if that lay under 2.5 eV above, against a start with opposite spins. Warnings about magnetism can come from those. There is no zero-point, thermal, spin–orbit or added dispersion term.", "known_errors": "Against measured barriers of interstitials, r²SCAN missed 13 in covalent semiconductors, mostly silicon, by 0.11 eV on average (at worst 0.75 too low); 5 of H, Li and He in TiO₂, SnO₂ and In₂O₃ by 0.42 eV on average (at worst 1.15 too low); and 10 loosely measured ones, most in nitrides, by 0.43 eV on average (at worst 1.15 too low). HSE06 did about as well. None was of a halogen or in HfO₂, ZrO₂ or Al₂O₃, and a measured barrier can include trapping or be along a harder direction. The search can miss a lower form or path. A second one, with other random starts and twice the effort, moved 3 of 97 barriers by over 0.1 eV. VASP, on the same structures, came within 0.02 eV of 18 r²SCAN barriers of closed-shell defects in hosts with a gap, on average, and 0.11 at worst.", "migration_barrier_eV": {"r2SCAN": 1.05, "HSE06": 1.04}, "r2SCAN_barrier_is_for_travel": "in all three dimensions", "directions": {"about": "These are r²SCAN's as relaxed, and those by extent count from form A. Directions and planes are in the conventional cell, and stand for their equivalents, which together may span more dimensions than one path does. All but the lowest had a lighter search, and so are upper bounds.", "r2SCAN_barriers_by_extent_of_travel_eV": {"in all three dimensions": 1.06}}, "path": {"about": "Structures and energies here are r²SCAN's as relaxed, before the final single points, and energies count from form A. A letter stands for all of a form's copies by symmetry, and a hop may be taken either way. Up to five of the lowest forms are listed, with those on the path. Other atoms than those named may lie well off their sites.", "forms": {"A": {"r2SCAN_energy_eV": 0.0, "is": "Pt between the sites. Nearest to the guest are 2 S at 2.28 Å and 1 Zn at 2.33 Å."}, "B": {"r2SCAN_energy_eV": 1.31, "is": "Pt 0.9 Å from a site of Zn, with a displaced Zn atom 2.3 Å from it. Nearest to the guest are 3 S at 2.30 to 2.45 Å and 1 Zn at 2.34 Å."}}, "hops": [{"hop": 1, "between": ["A", "A"], "largest_moves": "Pt by 2.2 Å", "r2SCAN_energies_along_it_eV": [0.01, 0.09, 0.53, 1.06, 0.48, 0.09, 0.0], "is_the_highest": true}, {"hop": 2, "between": ["A", "A"], "largest_moves": "Pt by 1.4 Å", "r2SCAN_energies_along_it_eV": [0.01, 0.13, 0.39, 0.12, 0.01]}], "a_sequence_of_hops_that_repeats": [1, 2], "at_the_highest_saddle": "Nearest to the guest are 1 S at 2.28 Å, 1 Zn at 2.34 Å, 3 Zn at 2.57 to 2.75 Å and 2 S at 2.67 Å."}, "r2SCAN_as_relaxed_by_sites_in_the_supercell_eV": {"64": 1.02, "216": 1.05, "64, for the larger cell's form and saddle": 1.02}, "structures": {"about": "The cells are the host's r²SCAN ones. The atoms are those within 4.5 Å of the guest, in Å from it, as r²SCAN relaxed them. The saddle needn't lie beside the lowest form.", "space_group": "F-43m (216)", "conventional_cell_ang": [[5.389, 0.0, 0.0], [0.0, 5.389, 0.0], [0.0, 0.0, 5.389]], "supercell_ang": [[0.0, -16.167, 0.0], [-16.167, 0.0, 0.0], [0.0, 0.0, -16.167]], "lowest_form": ["Pt 0.00 0.00 0.00", "S 1.69 -1.52 0.04", "S -1.52 1.69 0.04", "Zn 0.09 0.09 2.33", "Zn -2.64 0.04 -1.15", "Zn 0.04 -2.64 -1.15", "Zn 0.11 2.82 -1.15", "Zn 2.82 0.11 -1.16", "S -1.29 -1.29 -2.54", "S 1.46 1.45 -2.51", "S -1.37 -1.37 3.20", "Zn 0.09 0.09 -3.83", "S 1.54 1.54 3.19", "Zn -2.59 -2.59 1.60", "S -3.95 -1.27 0.27", "S -1.26 -3.95 0.27", "Zn 2.77 2.77 1.60", "Zn 2.82 -2.67 1.70", "Zn -2.67 2.82 1.70", "S 1.43 4.12 0.26", "S 4.12 1.43 0.26"], "highest_saddle": ["Pt 0.00 0.00 0.00", "S 2.17 0.49 0.49", "Zn 0.53 -1.61 -1.61", "Zn 0.60 1.77 1.77", "S -0.79 -2.54 0.21", "S -0.79 0.21 -2.54", "Zn -2.02 -0.99 1.58", "Zn -2.02 1.58 -0.99", "S -0.76 0.33 3.06", "S -0.76 3.06 0.33", "S -3.49 0.27 0.27", "Zn 3.33 1.66 -1.09", "Zn 3.33 -1.09 1.66", "Zn 0.61 -3.79 1.60", "Zn 0.61 1.60 -3.79", "S 1.93 2.95 -2.43", "S 1.93 -2.43 2.95", "S 2.13 -2.65 -2.65", "Zn 0.61 -1.07 4.32", "Zn 0.61 4.32 -1.07"]}, "warnings_in_any_run_including_those_set_aside": {"cutoff_below_recommended": "The cutoff of 420 eV is below the recommended 500 eV.", "barrier_in_doubt": "The path is highest at an end point, so it has no barrier, to the accuracy of force_tolerance.", "neb_end_point": "The last end point is at least 1.244 eV higher than another geometry on the same side of the energy maximum, so the barrier from this end point is underestimated.", "lost_moment": "An atom or the cell lost its initial magnetic moment."}, "run_times": ["a first look at one charge, with several r²SCAN relaxations side by side, in our DFT code (65 atoms): 692 s on 16 vCPUs (AMD EPYC).", "a stretch of the search, which is many r²SCAN relaxations and elastic bands, in our DFT code, 3 runs (65 to 217 atoms): 2,695 to 6,146 s each on 16 vCPUs (AMD EPYC).", "r²SCAN single point, in our DFT code, 2 runs (65 atoms): 44 to 46 s each on 16 vCPUs (AMD EPYC).", "r²SCAN single point, at the higher cutoff and on the finer mesh, in our DFT code, 2 runs (217 atoms): 328 to 343 s each on 16 vCPUs (AMD EPYC).", "relaxations in r²SCAN and then in HSE06, in our DFT code (65 atoms): 206 s on 16 vCPUs (AMD EPYC).", "elastic bands in r²SCAN and then in HSE06, with their ends' relaxations, in our DFT code (65 atoms): 994 s on 16 vCPUs (AMD EPYC).", "HSE06 single point, in our DFT code (65 atoms): 138 s on 16 vCPUs (AMD EPYC).", "r²SCAN single points that test a closed shell against spin-polarised states, in our DFT code (217 atoms): 461 s on 16 vCPUs (AMD EPYC).", "r²SCAN and HSE06 single points that test a closed shell against spin-polarised states, in our DFT code, 2 runs (65 atoms): 476 to 483 s each on 16 vCPUs (AMD EPYC)."]}